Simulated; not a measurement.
{"formula": "K2Hg(BrO3)2(NO3)2", "space_group": "Pnnm", "property": "orbital make-up of the electronic states", "method": {"name": "r²SCAN, with Löwdin's projections of the states", "program": "our DFT code", "known_error": "In our tests on 61 crystals, our DFT code and VASP agreed within 0.05 eV on a centre and 1 point on a share nine times in ten, but another choice of orbitals often changes a share by 10 to 60% of itself, and typically moves a centre by 0.1 eV, or by 0.3 for an early metal's d and 0.7 for a metal's p."}, "notes": ["Our DFT code projects the states on free atoms' orbitals, made orthogonal by Löwdin's method, and our own script averages over energy, so counts and shares are approximate.", "A shell's centre is the mean energy of the middle 80% of its filled states, over all its element's atoms, and its marks are the means around their 10% and 90% points. Its count includes its share of the bonds, so a formally empty shell has one too.", "What a shell has below the lowest energy that is counted, as in the 2s bands of N, O and F, is left out, so its count can be short.", "Energies are from the valence-band top, and states are counted down to −12 eV, or −17 for K 3p and Hg 5d. A shell may have gaps between its marks, so its centre is a mean and needn't be a level. Weight in a distant band can pull a mark far out, and the centre too.", "The shares of the highest filled and the lowest empty state are means over any states that are degenerate with them. Those within 0.3 eV can differ, since a flatter band nearby can outweigh that state.", "These states are calculated without spin–orbit coupling, which would split Br 4p and Hg 5d.", "The remaining notes are on the crystal's structure and ground state.", "The gap in r²SCAN is typically 20 to 30% too narrow, by our tests."], "caution": "Some of these results are doubtful; see the notes after them.", "structure": {"cell": {"a": 7.245, "b": 14.166, "c": 5.589}, "sites": [["K", "4g", 0.2511, 0.2793, 0], ["Hg", "2a", 0, 0, 0], ["N", "4g", 0.3722, 0.9142, 0], ["Br", "4g", 0.2634, 0.6165, 0], ["O", "4g", 0.1566, 0.7189, 0], ["O", "4g", 0.4726, 0.1218, 0], ["O", "8h", 0.0906, 0.1255, 0.2683], ["O", "8h", 0.2088, 0.4331, 0.3061]], "relaxed_in": "r²SCAN", "starting_structure": "a measured one from the Crystallography Open Database"}, "values": {"filled_shells": {"K 3p": {"electrons_per_atom": 6.0, "centre_eV": -11.11, "lower_mark_eV": -11.2, "upper_mark_eV": -10.9}, "Hg 5d": {"electrons_per_atom": 9.9, "centre_eV": -4.66, "lower_mark_eV": -5.8, "upper_mark_eV": -2.8}, "N 2p": {"electrons_per_atom": 1.8, "centre_eV": -7.81, "lower_mark_eV": -8.3, "upper_mark_eV": -7.2}, "Br 4p": {"electrons_per_atom": 2.4, "centre_eV": -6.18, "lower_mark_eV": -7.0, "upper_mark_eV": -2.9}, "O 2p": {"electrons_per_atom": 4.6, "centre_eV": -2.79, "lower_mark_eV": -7.5, "upper_mark_eV": -0.7}}, "shares_within_0.3_eV_of_the_valence_band_top_percent": {"O 2p": 97, "Hg 5d": 3, "the rest": 1}, "shares_within_0.3_eV_of_the_conduction_band_bottom_percent": {"O 2p": 25, "Br 4p": 7, "the rest": 67}, "shares_of_the_highest_filled_state_percent": {"O 2p": 96, "Hg 5d": 4}, "shares_of_the_lowest_empty_state_percent": {"O 2p": 21, "Br 4p": 8, "N 2p": 1, "the rest": 70}}, "ground_state": {"method": "r²SCAN", "program": "our DFT code", "energy_above_hull_meV_per_atom": 141, "magnetic_order": "none"}, "notes_on_the_results": {"notes": ["The highest energy at which K 3p holds most of the states is −10.99 eV, and the next band begins 0.85 eV above that.", "The rest of the states lies in shells that aren't named, such as most elements' outer s, or in no orbital, as between the atoms. At the conduction-band bottom it is so large that the named shells are a poor description. Most metals' empty p shells aren't projected on, so their neighbours' counts and shares take in part of that weight."]}, "run_times": {"this_property": ["Our DFT code, r²SCAN single point with density of states (38 atoms, 60 k-points, 320-point k-mesh for the density of states): 49 s on 16 vCPUs (AMD EPYC)."]}}